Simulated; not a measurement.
{"formula": "MgTi4O8", "space_group": "P1", "property": "orbital make-up of the electronic states", "method": {"name": "r²SCAN+U (U = 1.4 eV on Ti), with Löwdin's projections of the states", "program": "our DFT code", "known_error": "In our tests on eleven compounds of Cr to Ni, VASP's U, which acts on other orbitals than our DFT code's, gave the d states 1 to 9 points more of the valence edge, in one made the lowest empty state another band's, and moved the d states' centre up by up to 0.4 eV and the anion's p down by up to 0.6 in the five where those were compared, while another choice of orbitals often changes a share by 10 to 60% of itself."}, "notes": ["Our DFT code projects the states on free atoms' orbitals, made orthogonal by Löwdin's method, and our own script averages over energy, so counts and shares are approximate.", "A shell's centre is the mean energy of the middle 80% of its filled states, over all its element's atoms, and its marks are the means around their 10% and 90% points. Its count includes its share of the bonds, so a formally empty shell has one too.", "What a shell has below the lowest energy that is counted, as in the 2s bands of N, O and F, is left out, so its count can be short.", "Energies are from the valence-band top, and states are counted down to −12 eV. A shell may have gaps between its marks, so its centre is a mean and needn't be a level. Weight in a distant band can pull a mark far out, and the centre too.", "The U lowers the filled states of the shell that it acts on and raises the empty ones, so these figures depend on its size.", "The shares of the highest filled and the lowest empty state are means over any states that are degenerate with them. Those within 0.3 eV can differ, since a flatter band nearby can outweigh that state.", "The rest of the states lies in shells that aren't named, such as most elements' outer s, or in no orbital, as between the atoms. Most metals' empty p shells aren't projected on, so their neighbours' counts and shares take in part of that weight.", "The remaining notes are on the crystal's structure and ground state.", "r²SCAN+U can choose the wrong magnetic order, or give one to a crystal that really has none.", "A U can give moments to a compound with one d electron that really has none, as it does the metal SrVO₃, and VO₂, whose ions really pair.", "With a U, an order of the d orbitals can distort a crystal far more than it really does."], "caution": "The crystal's structure or ground state is in some doubt; see the notes after the results.", "structure": {"cell": {"a": 6.582, "b": 7.713, "c": 7.759, "alpha": 60.29, "beta": 67.76, "gamma": 72.56}, "sites": [["Mg", "1a", 0, 0, 0], ["Mg", "1a", 0.0014, 0.5041, 0.0028], ["Ti", "1a", 0.0609, 0.3903, 0.6934], ["Ti", "1a", 0.0616, 0.8926, 0.6878], ["Ti", "1a", 0.2577, 0.2881, 0.2953], ["Ti", "1a", 0.2649, 0.7902, 0.2905], ["Ti", "1a", 0.4539, 0.0349, 0.7014], ["Ti", "1a", 0.4573, 0.5322, 0.7046], ["Ti", "1a", 0.839, 0.1258, 0.3359], ["Ti", "1a", 0.8403, 0.6284, 0.3346], ["O", "1a", 0.1029, 0.1394, 0.685], ["O", "1a", 0.1162, 0.6227, 0.689], ["O", "1a", 0.1757, 0.5254, 0.3674], ["O", "1a", 0.1792, 0.0256, 0.3592], ["O", "1a", 0.3259, 0.4077, 0.0231], ["O", "1a", 0.3273, 0.9108, 0.0148], ["O", "1a", 0.3761, 0.8153, 0.7021], ["O", "1a", 0.3773, 0.2959, 0.7036], ["O", "1a", 0.5105, 0.1807, 0.3846], ["O", "1a", 0.5139, 0.6806, 0.3752], ["O", "1a", 0.7572, 0.9847, 0.6502], ["O", "1a", 0.7689, 0.4906, 0.6488], ["O", "1a", 0.9155, 0.3684, 0.308], ["O", "1a", 0.9158, 0.8732, 0.304], ["O", "1a", 0.9298, 0.7692, 0.0027], ["O", "1a", 0.9376, 0.273, 0.9924]], "relaxed_in": "r²SCAN+U (U = 1.4 eV on Ti)", "starting_structure": "a calculated one from the Materials Project"}, "values": {"filled_shells": {"Ti 3d": {"electrons_per_atom": 2.0, "centre_eV": -4.81, "lower_mark_eV": -7.0, "upper_mark_eV": -0.2}, "O 2p": {"electrons_per_atom": 5.0, "centre_eV": -5.14, "lower_mark_eV": -6.9, "upper_mark_eV": -3.5}}, "shares_within_0.3_eV_of_the_valence_band_top_percent": {"Ti 3d": 85, "O 2p": 13, "the rest": 2}, "shares_within_0.3_eV_of_the_conduction_band_bottom_percent": {"Ti 3d": 89, "O 2p": 9, "the rest": 2}, "shares_of_the_highest_filled_state_percent": {"Ti 3d": 83, "O 2p": 15, "the rest": 2}, "shares_of_the_lowest_empty_state_percent": {"Ti 3d": 88, "O 2p": 9, "the rest": 3}}, "ground_state": {"method": "r²SCAN+U", "program": "our DFT code", "energy_above_hull_meV_per_atom": 107, "magnetic_order": "ferrimagnetic", "kind_of_order_is_decided_in_this_method": false}, "notes_on_the_results": {"notes": ["The remaining notes are on the crystal's structure and ground state.", "The crystal's relaxation began in space group Cm with 13 atoms in the primitive cell, and didn't keep that symmetry.", "Another structure of this formula, one from the Materials Project in space group P1 too but with its atoms arranged differently, lies 29 meV per atom below the crystal.", "Its opposed Ti moments are equal, as in an antiferromagnet, and it counts as ferrimagnetic only because no symmetry relates their sites.", "Against the structure on which the magnetic orders were first compared, the lowest one's relaxation shifts atoms by up to 0.08 Å.", "The electrons with a U may settle in several states, and this is the lowest that a search found in this cell."]}, "run_times": {"this_property": ["Our DFT code, r²SCAN+U single point with density of states (26 atoms, 5×5×5 k-mesh, 9×9×9 k-mesh for the density of states, spin-polarised): 9.0 min on 16 vCPUs (AMD EPYC)."]}}